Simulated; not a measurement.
{"formula": "K5Na(S2O6)2Cl2", "space_group": "P4/mnc", "property": "refractive index and optical absorption", "method": {"name": "r²SCAN by independent particles, moved to HSE06's gap, without excitons, local fields, phonons or spin–orbit coupling", "program": "dft", "known_error": "In our tests on 54 crystals with direct gaps over 1.2 eV, it missed the refractive index measured below the gap by 3% on average, while Abbe numbers were about a quarter too high, and absorption near the edge was often only half the measured."}, "notes": ["The onsets share the error of HSE06's gap. In our tests on 19 crystals other than halides to which it gave over 6 eV, HSE06 missed the measured gap, mostly an edge of absorption, by 0.65 eV on average, and was usually too narrow.", "Coordinates of k are in the reciprocal axes of the conventional cell.", "The remaining notes are on the crystal's structure and ground state.", "The gap in r²SCAN is typically 20 to 30% too narrow, by our tests."], "structure": {"cell": {"a": 8.511, "c": 11.563}, "sites": [["K", "2a", 0, 0, 0], ["K", "8g", 0.1843, 0.6843, 0.25], ["Na", "2b", 0, 0, 0.5], ["S", "8h", 0.1039, 0.4288, 0], ["Cl", "4e", 0, 0, 0.2644], ["O", "8h", 0.2299, 0.5451, 0], ["O", "16i", 0.0926, 0.3355, 0.1058]], "relaxed_in": "r²SCAN", "starting_structure": "a calculated one from the Materials Project"}, "values": {"refractive_index_at_long_wavelengths": 1.59, "electronic_permittivity": 2.51, "refractive_index_at_589_nm": 1.6, "birefringence_at_long_wavelengths": 0.0, "birefringence_at_589_nm": 0.002, "abbe_number": 58, "onset_of_direct_absorption_at_1_per_μm_eV": 7.13, "onset_above_band_gap_eV": 0.01, "onset_of_direct_absorption_at_10_per_μm_eV": 7.27, "direct_absorption_at_589_nm_per_μm": 0, "efficiency_of_an_ideal_solar_cell_0.5_μm_thick_by_direct_absorption_percent": 0.0}, "ground_state": {"method": "r²SCAN", "program": "dft", "energy_above_hull_meV_per_atom": 18, "magnetic_order": "none"}, "notes_on_the_results": {"notes": ["Every transition is moved up by 0.85 eV, which makes the least direct gap 7.12 eV, as in HSE06. That is also its band gap.", "The transition across r²SCAN's least direct gap, at a point near k = (0.11, 0.11, 0), is weak: its Kane energy 2|p|²/m is 0.25 eV, as a mean over polarisations (0.00 across c and 0.74 along c). That is summed over the 3 transitions within about 0.03 eV of the lowest. The first transition at that point whose mean Kane energy is 1 eV or more lies 0.51 eV higher.", "The polarisations' onsets lie close together: their spread, from where one reaches 1 per μm to where all do, is 0.03 eV.", "Up to 14 eV, the mean ε₂, smoothed by 0.1 eV, has peaks of 2.6 at 8.0 eV, 2.4 at 9.0 eV and 4.3 at 10.5 eV."]}, "run_times": {"this_property": ["HSE06 single point with band energies (48 atoms, 8 k-points, bands at 6 k-points): 40 s on 32 vCPUs (AMD EPYC).", "r²SCAN single point with independent-particle optics (48 atoms, 36 k-points, 18-point k-mesh for the optics, 343 bands, k·p interpolation between the k-points): 39 s on 16 vCPUs (AMD EPYC).", "r²SCAN single point with independent-particle optics (48 atoms, 36 k-points, 1 k-point for the optics, 110 empty bands): 31 s on 16 vCPUs (AMD EPYC).", "Together these used 40 vCPU-minutes."]}}